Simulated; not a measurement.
{"step": "cyclo[C(CH2CH3)(SiI)CHCHCHCH]* → (EtCp)* + SiI*", "abbreviations": {"EtCp": "ethylcyclopentadienyl, C7H9"}, "face": "CsCl-type RuSi(110)", "about": "Part of a network of reactions for the thermal atomic layer deposition of RuSi on itself. The slab was cut from the crystal at rev-vdW-DF2's lattice (a = 2.931 Å), and is 6.3 Å thick, with its lowest 50% of atoms held and Ru and Si outermost. In rev-vdW-DF2 it had the lowest surface energy of 8 endings of 5 low-index faces that aren't polar, each in its smallest cell, at chemical potentials midway between those of the film's equilibria with its two neighbouring solids. In rev-vdW-DF2's tests of this slab with Cl, CO and an adatom, a finer k-mesh than the energies' moved an energy of adsorption by up to 0.03 eV (1.5%), a wider cell (where the site was the same) by 0.02 eV (1.1%), and more held layers by 0.04 eV (2.2%), where the percentages are of those energies' mean size. The film is taken to be this form of the crystal, though it may grow in another, or be amorphous.", "method": "Plane-wave PAW DFT in our DFT code. rev-vdW-DF2 made the structures and vibrations, from starts that learned potentials proposed, and r²SCAN+rVV10, optB88-vdW and RPBE are single points on those structures. optB88-vdW is close kin to rev-vdW-DF2, so their agreement shows little, and RPBE has no dispersion, so it binds large fragments too weakly. A star marks what is adsorbed. Each fragment is alone in its cell on a clean face, where a film that grows is crowded and rough. Energies are electronic, with no zero-point energy unless they say so. The slab is Ru32Si32, with its lowest 32 atoms held, in a cell of 0.97 nm² by 25 Å, with a dipole correction. Its k-mesh is 2×2 shifted for structures and 3×3 for energies, which are extrapolated from a Gaussian smearing of 0.2 eV. Each energy had a search for lower electronic states. rev-vdW-DF2's also tested for a magnet, and the other methods have spin only where it found one. Wavenumbers are with the slab held still, so by the reduced mass the stretch of a bond to one of its atoms is too low, by up to about half where that atom is much the lighter. Reactants and products are each at their lowest found, and apart, from runs that aren't among those timed here. Atoms count as bonded within 1.22 times the sum of their covalent radii plus 0.1 Å, and hollows of different stacking aren't told apart.", "search": "The learned potential PET-MAD began 18 scans and 40 guesses with the bonds half made, and refined the lowest, which it also tried at 24 other places. Another learned potential climbed from 32 copies of the lowest tops. DFT tried 2 of the lowest paths, and a lower one may exist. Moves between sites and conformers are taken to be faster than the step. One calculator jumped between all these structures, which is the likely cause of any warning on its trajectory's energy.", "known_errors": ["Against 15 barriers of small molecules on Ru, Rh, Ir and NiAl, derived from measurements (three are those of functionals that match molecular beams, one of them RPBE), the mean absolute error was 0.41 eV (46% of the mean size) in rev-vdW-DF2, 0.50 (55%) in r²SCAN+rVV10, 0.35 (39%) in optB88-vdW and 0.16 (18%) in RPBE. On average rev-vdW-DF2 put the 7 from the gas 0.56 eV (77%) too low, the 5 splittings on the surface 0.29 eV (31%) too low and the 3 recombinations 0.28 eV (22%) too high. In rev-vdW-DF2, 29 differences between them of over 0.2 eV (0.87 on average) were 58% off, and 86% had the right sign. So rev-vdW-DF2 missed our pass mark (0.2 eV and 25%, with differences under 50% off and 85% right in sign). RPBE met it. Trends between faces are barely tested. No measured case had a halogen, a precursor or a large ligand, or was on Mo or a silicide.", "A random 162 steps were searched again on PET-MAD alone, about three times as hard and from another seed. In rev-vdW-DF2 its top was over 0.1 eV lower (about 14% of a typical barrier) in 24, and that much higher in 11. Only 10 of the lower ones were converged saddles that lead to the products, and those were at most 0.5 eV lower.", "As a test of the program alone, VASP made r²SCAN+rVV10 single points on the same structures for 1099 steps of smaller fragments without spin. Its barriers differed from our DFT code's by a mean 0.004 eV (0.6% of their mean size), and by at most 0.03."], "outcome": "The top is a saddle that was converged on DFT's forces, with a negative curvature along its mode. DFT relaxations from its two sides gave the structures before and after it. Those could stop at 0.05 eV/Å, so either may be a shelf and no true minimum.", "top_above_the_reactants_eV": {"rev-vdW-DF2": 0.66, "r²SCAN+rVV10": 0.72, "optB88-vdW": 0.59, "RPBE": 0.59, "range": "0.13 eV, 20% of their mean size (0.13 eV without RPBE)"}, "reaction_energy_eV": {"rev-vdW-DF2": 0.09, "r²SCAN+rVV10": 0.08, "optB88-vdW": 0.1, "RPBE": 0.05, "range": "0.05 eV, of values near zero (0.02 eV without RPBE)", "signs": "agree"}, "rates": {"about": "By transition-state theory, at kT/h over the highest in free energy of the top and the two sides, with no tunnelling, diffusion or count of equivalent paths. Where two fragments meet, a constant is per site, and is to be multiplied by both coverages. The adsorbate's atoms vibrate harmonically on a rigid slab, with imaginary modes and those under 50 cm⁻¹ raised to that, which understates the entropy of what is loosely bound.", "°C": [200, 300, 400], "forward": {"rev-vdW-DF2_zero_point_change_to_the_top_eV": -0.05, "rev-vdW-DF2_prefactor_over_the_top_at_300_°C_per_s": "2.7e+13", "log10_rate_constant_per_s": {"rev-vdW-DF2": [6.8, 8.0, 8.9], "r²SCAN+rVV10": [6.2, 7.5, 8.4], "optB88-vdW": [7.6, 8.7, 9.4], "RPBE": [7.5, 8.6, 9.4], "range": [1.4, 1.2, 1.0], "range_without_RPBE": [1.4, 1.2, 1.0]}}, "backward": {"rev-vdW-DF2_zero_point_change_to_the_top_eV": -0.01, "rev-vdW-DF2_prefactor_over_the_top_at_300_°C_per_s": "1.1e+13", "log10_rate_constant_per_s": {"rev-vdW-DF2": [7.0, 8.1, 8.9], "r²SCAN+rVV10": [6.3, 7.5, 8.4], "optB88-vdW": [8.0, 8.9, 9.5], "RPBE": [7.4, 8.4, 9.1], "range": [1.7, 1.4, 1.1], "range_without_RPBE": [1.7, 1.4, 1.1]}}}, "in_rev-vdW-DF2": {"apart": {"cyclo[C(CH2CH3)(SiI)CHCHCHCH]*": "Si to 2 Ru and 1 Si; C to 1 Ru (×4)", "(EtCp)*": "C to 1 Si; C to 1 Ru (×4)", "SiI*": "Si to 2 Ru and 2 Si"}, "along_the_path": {"before": {"eV_against_the_top_on_the_structures_mesh": -0.62, "parting_C8–Si9_Å": 2.0, "bonded": "Si to 2 Ru and 1 Si; C to 1 Ru (×4)"}, "top": {"eV_against_the_top_on_the_structures_mesh": 0.0, "parting_C8–Si9_Å": 2.57, "bonded": "Si to 2 Ru and 1 Si; C to 1 Ru (×3)"}, "after": {"eV_against_the_top_on_the_structures_mesh": -0.14, "parting_C8–Si9_Å": 3.37, "bonded": "Si to 2 Ru and 2 Si; C to 1 Ru (×3)"}}, "at_the_top": {"bonds_to_the_slab_Å": {"Si9–Ru(s)": [2.36, 2.39], "Si9–Si(s)": [2.67], "C11–Ru(s)": [2.37], "C13–Ru(s)": [2.3], "C15–Ru(s)": [2.38]}, "own_bonds_Å": {"C1–C5": 1.53, "C5–C8": 1.52, "Si9–I10": 2.54, "C8–C11": 1.48, "C11–C13": 1.43, "C13–C15": 1.48, "C8–C17": 1.42, "C15–C17": 1.43}, "bader_charge_e": 0.04, "bader_charges_e": {"C1": 0.02, "C5": 0.06, "C8": -0.13, "Si9": 0.74, "I10": -0.43, "C11": -0.12, "C13": -0.13, "C15": -0.14, "C17": -0.05}, "work_function_eV": {"clean": 5.14, "with_it": 4.47}, "d_band_centre_of_the_bonded_atoms_when_clean_eV": -1.33, "largest_move_of_a_slab_atom_Å": 0.19, "wavenumbers_cm-1": "153i 24 40 70 78 108 114 118 177 181 209 228 254 290 345 391 404 558 575 634 661 754 774 808 843 852 892 952 958 1007 1033 1044 1050 1150 1195 1242 1272 1282 1309 1338 1370 1404 1428 1439 1443 2897 2943 2991 3006 3014 3044 3069 3093 3096", "structure_Å": "C1 0.00 0.00 3.90; H2 0.54 0.21 4.84; H3 0.64 -0.64 3.27; H4 -0.13 0.96 3.37; C5 -1.34 -0.67 4.20; H6 -1.90 -0.03 4.91; H7 -1.19 -1.62 4.72; C8 -2.27 -0.86 3.01; Si9 -0.86 -2.63 1.79; I10 0.02 -3.96 3.77; C11 -2.74 0.39 2.35; H12 -2.30 1.35 2.62; C13 -4.13 0.23 2.07; H14 -4.86 1.01 2.28; C15 -4.47 -1.20 2.26; H16 -5.48 -1.53 2.52; C17 -3.35 -1.78 2.93; H18 -3.34 -2.77 3.38; Si(s) -2.38 -1.65 -0.18; Ru(s) 0.22 -1.67 -0.08; Ru(s) -1.52 -3.99 -0.06; Ru(s) -3.15 0.68 0.03; Ru(s) -4.88 -1.63 -0.04"}}, "run_times": ["a search for a fragment's poses with the learned potential PET-MAD (82 atoms): 552 s on 16 vCPUs (Intel Xeon).", "a search for a step's saddles with the learned potential PET-MAD (82 atoms): 1,128 s on 16 vCPUs (AMD EPYC).", "rev-vdW-DF2 search for a saddle and its ends in our DFT code, with the learned potential PET-MAD choosing the steps (82 atoms): 2,312 s on 16 vCPUs (Intel Xeon).", "rev-vdW-DF2 relaxation of a slab in our DFT code (64 atoms): 22 s on 16 vCPUs (AMD EPYC).", "rev-vdW-DF2 single point on a slab in our DFT code, with a search for lower electronic states, 3 runs (64 to 82 atoms): 13 to 212 s each on 16 vCPUs (AMD EPYC).", "r²SCAN+rVV10 single point on a slab in our DFT code, with a search for lower electronic states, 2 runs (64 to 82 atoms): 79 to 290 s each on 16 vCPUs (AMD EPYC, Intel Xeon).", "optB88-vdW single point on a slab in our DFT code, with a search for lower electronic states, 2 runs (64 to 82 atoms): 22 to 64 s each on 16 vCPUs (AMD EPYC).", "RPBE single point on a slab in our DFT code, with a search for lower electronic states, 2 runs (64 to 82 atoms): 19 to 65 s each on 16 vCPUs (AMD EPYC).", "searches for saddles and their ends with a learned potential, and not DFT (82 atoms): 10 s on one shared H100.", "rev-vdW-DF2 force constants of an adsorbate by finite differences in our DFT code, 3 runs (82 atoms): 450 to 797 s each on 16 vCPUs (AMD EPYC, Intel Xeon)."]}